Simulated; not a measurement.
{"formula": "TiGeO4", "space_group": "P2_1/c", "property": "point defect", "of": {"defect": "Ti vacancy"}, "method": {"name": "HSE06 supercell at one k-point, with the atoms held where r²SCAN left them after a search in PBEsol, and corrected for its size", "program": "VASP 6.6.1, with our DFT code for the band gap and the permittivities, and pydefect 0.10.1 for the correction", "known_error": "This sort of defect wasn't checked systematically, but donors' levels deeper than 0.1 eV were 0.3 eV from measured ones on average, and anion vacancies' 0.5 eV; it binds localised holes less deeply than our study in r²SCAN, by up to 2 eV in the widest gaps."}, "notes": ["Charges from +2 to −4 were calculated, in a supercell of 96 atoms whose images lie 10.7 Å apart. There, at one mean-value k-point, away from Γ, VASP relaxed 45 defect structures with PBEsol, and then, with r²SCAN, the best at each charge that the defect held. A relaxation stops, often at its first step in the second functional, once it is predicted to gain under 4 meV more in the first or 8 meV in the second, and that gain is counted. One that runs out of steps may have up to 50 meV left. The size correction (after Kumagai and Oba) uses a static permittivity of 33 to 188 by axis.", "The remaining notes are on the crystal's structure and ground state.", "The gap in r²SCAN is typically 20 to 30% too narrow, by our tests."], "caution": "Some of these results are doubtful; see the notes after them.", "values": {"stable_charges": null, "transition_levels": null}, "structure": {"cell": {"a": 5.373, "b": 4.492, "c": 5.347, "beta": 113.47}, "sites": [["Ti", "2a", 0, 0, 0], ["Ge", "2d", 0.5, 0, 0.5], ["O", "4e", 0.1603, 0.1864, 0.3554], ["O", "4e", 0.3534, 0.7023, 0.6571]], "relaxed_in": "r²SCAN", "starting_structure": "a calculated one from the Alexandria database"}, "ground_state": {"method": "r²SCAN", "program": "our DFT code", "energy_above_hull_meV_per_atom": 46, "magnetic_order": "none"}, "notes_on_the_results": {"notes": ["VASP then ran HSE06 on seven of the defect's structures and on the perfect cell, with the atoms held. Those are the states that were stable in r²SCAN or might become so, and the hybrid hasn't tested any other charge. The valence-band top is the perfect cell's highest level, moved by r²SCAN's step from its k-point to the true top, and the gap of 3.2 eV is HSE06's by our DFT code.", "Its levels in HSE06 aren't settled, since not every run finished soundly.", "Counting from the valence-band top, the study from r²SCAN's energies, in the same gap, has (+1/−3) unsettled at 1.04 eV; (−3/−4) at 1.12 eV. That study's energy at a charge of −3 isn't plain r²SCAN's, whose self-interaction tends to spread a carrier. The trapped hole's energy is taken from its orbital, as calculated in the same structure without that carrier. Not all of that study's levels are settled.", "These further numbers aren't settled. By HSE06's own states, at +2, +1, 0, −1, −3 and −4, the metastable (−3/−4) lies 1.07 eV above the valence-band top, (+1/0) lies 1.14 eV above the valence-band top and (0/−4) lies 1.15 eV above the valence-band top."]}, "run_times": {"this_property": ["Our DFT code, r²SCAN single point (12 atoms, 72 k-points): 7 s on 4 vCPUs (Intel Xeon).", "Our DFT code, HSE06 single point with band energies (12 atoms, 90 k-points, bands at 1 k-point): 43 s on 16 vCPUs (Intel Xeon).", "Our DFT code, r²SCAN single point with band energies (12 atoms, 160 k-points, bands at 4 k-points): 13 s on 4 vCPUs (Intel Xeon).", "Our DFT code, r²SCAN DFPT Γ-point phonons, permittivity and Born charges with their ground state (12 atoms, 120 k-points, further k-points of its own for the field's response): 38 s on 16 vCPUs (AMD EPYC).", "Our DFT code, r²SCAN DFPT Γ-point phonons with their ground state (12 atoms, 480 k-points): 62 s on 16 vCPUs (AMD EPYC).", "pydefect, finite-size charge corrections, 49 runs: 2 to 4 s each on 4 vCPUs, summing to 1.9 min.", "Its runs, timed or not, include those on the perfect crystal, and the semilocal search for the defect's structures."]}}